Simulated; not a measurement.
{"formula": "Na3LaPu2S6", "space_group": "C2/m", "property": "magnetic ordering temperature, exchange couplings and magnons", "method": {"name": "r²SCAN fit to collinear orders' energies, with a classical Monte Carlo", "program": "The DFT code and UppASD 6.0.2", "known_error": "Our tests had too few crystals with such spins to give its error."}, "notes": ["These values belong to the calculated collinear order, which may well not be the real one, and another order would have others.", "The couplings are from the energies of collinear orders, with the relaxed crystal held. 19 runs were made, in cells of up to 24 atoms. The k-meshes have 30 to 64 points.", "The Curie–Weiss temperature is much rougher than an ordering temperature, and can have the wrong sign where couplings compete.", "With the same couplings, quantum spins S would have mean-field and Curie–Weiss temperatures (S + 1)/S times as large as these classical ones.", "The remaining notes are on the crystal's structure and ground state.", "A partly filled 5f shell has several states in r²SCAN, and a calculation can end in one that is up to 0.1 eV per atom above the lowest, with another gap and another ranking of the magnetic orders.", "r²SCAN puts the filled 5f levels of plutonium too high and the empty ones too low, so the real gap may be much wider than r²SCAN's.", "r²SCAN can choose the wrong magnetic order, or give one to a crystal that really has none."], "caution": "Some of these results are doubtful; see the notes after them.", "structure": {"cell": {"a": 7.191, "b": 12.375, "c": 7.013, "beta": 109.93}, "sites": [["Na", "2a", 0, 0, 0], ["Na", "4g", 0, 0.3329, 0], ["La", "2d", 0, 0.5, 0.5], ["Pu", "4h", 0, 0.1667, 0.5], ["S", "4i", 0.2374, 0, 0.7335], ["S", "8j", 0.2476, 0.3295, 0.7327]], "relaxed_in": "r²SCAN", "starting_structure": "a calculated one from the Alexandria database"}, "values": {"curie_temperature_K": null}, "ground_state": {"method": "r²SCAN", "program": "dft", "energy_above_hull_meV_per_atom": 1, "magnetic_order": "ferromagnetic", "kind_of_order_is_decided_in_this_method": false}, "notes_on_the_results": {"notes": ["The fit is too poor for any of the figures below to be given as a value. Such a misfit comes from couplings of more than two spins, from orbitals that are filled differently in different orders, or from longer couplings than could be fitted.", "They are fitted to E = −Σ J e·e over pairs of unit vectors, so a positive J favours parallel spins. There are 7 couplings, out to 8.1 Å, which take in those of longer bonds. Of the couplings, 6 are too small to tell from none, and taken as none. The fit misses the energies by 1.7 meV per spin, where those energies span 7.1 meV per spin. The spins are Pu 5.0 μB, by the orders' net moments. Spin–orbit coupling is left out, and the functional describes the f moments of Pu badly, so what follows may be far from the truth.", "The chief couplings in meV, each with the first atom's number of such neighbours: Pu–Pu +3.98 (1 at 4.13 Å).", "All of one atom's couplings add up to: Pu +3.98 meV.", "In the model this order is stable against every small turn, so no spiral, canting or other order lies lower.", "In a classical Monte Carlo (UppASD) it is disordered even at a twenty-fifth of the 15 K of mean field, so no ordering temperature or magnons are given. Its couplings of over a twentieth of the strongest join the spins only into small groups. The Curie–Weiss temperature is +15 K for these classical spins.", "The remaining notes are on the crystal's structure and ground state.", "The ground state's moments on plutonium are the spins alone, without the orbital moments that spin–orbit coupling brings. The real moments on plutonium, and their order, may be quite different, or they may vanish.", "The magnetic order is undecided, since the lowest states are too close to rank with confidence.", "The gap depends on the order: in r²SCAN and on the same k-points, another state, with opposed spins and no net moment, has a gap that is 0.22 eV wider."]}, "run_times": {"this_property": ["r²SCAN single point, 2 runs (12 atoms, 4×4×4 k-mesh, spin-polarised): 99 s to 2.1 min each on 4 vCPUs (Intel Xeon).", "r²SCAN single point, 17 runs (24 atoms, spin-polarised): from 25 s (30 k-points) to 15 min (32 k-points) on 16 vCPUs, summing to 59 min.", "UppASD, classical Heisenberg Monte Carlo temperature scan with the model's ground state and spin waves (2 spins and 1 coupling per cell, supercells of some thousands of spins): 6 s on 16 vCPUs (Intel Xeon).", "Together these used 16 vCPU-hours."]}}